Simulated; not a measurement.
{"step": "Rh(cod)(Cp)* + O* → Rh(cyclo[CH2CH2CHCHCH2CHCHCH])(Cp)* + OH*", "abbreviations": {"cod": "1,5-cyclooctadiene, C8H12", "Cp": "cyclopentadienyl, C5H5"}, "face": "Rh(211)", "about": "Part of a network of reactions for the thermal atomic layer deposition of Rh on itself. The slab was cut from the crystal at rev-vdW-DF2's lattice (a = 3.811 Å), and is 8.4 Å thick, with its lowest 50% of atoms held. It has (111) terraces three atoms wide, between (100) steps. In rev-vdW-DF2's tests of this slab with Cl, CO and an adatom, a finer k-mesh than the energies' moved an energy of adsorption by up to 0.02 eV (1.3%), a wider cell (where the site was the same) by 0.006 eV (0.4%), and more held layers by 0.03 eV (1.7%), where the percentages are of those energies' mean size. The clean slab has no moment in rev-vdW-DF2, but r²SCAN+rVV10 has a magnetic state that is 2 meV an atom lower, which isn't used.", "method": "Plane-wave PAW DFT in our DFT code. rev-vdW-DF2 made the structures and vibrations, from starts that learned potentials proposed, and r²SCAN+rVV10, optB88-vdW and RPBE are single points on those structures. optB88-vdW is close kin to rev-vdW-DF2, so their agreement shows little, and RPBE has no dispersion, so it binds large fragments too weakly. A star marks what is adsorbed. Each fragment is alone in its cell on a clean face, where a film that grows is crowded and rough. Energies are electronic, with no zero-point energy unless they say so. The slab is Rh120, with its lowest 60 atoms held, in a cell of 1.78 nm² by 27.5 Å, with a dipole correction. Its k-mesh is 2×2 shifted for structures and 2×2 shifted for energies, which are extrapolated from a Gaussian smearing of 0.2 eV. Each energy had a search for lower electronic states. rev-vdW-DF2's also tested for a magnet, and the other methods have spin only where it found one. Wavenumbers are with the slab held still, so by the reduced mass the stretch of a bond to one of its atoms is too low, by up to about half where that atom is much the lighter. Reactants and products are each at their lowest found, and apart, from runs that aren't among those timed here. For a metal complex that any cycle doses, a whole silane, H2, O2, O3 and N2O, that is only among the forms in which it lands from the gas. Atoms count as bonded within 1.22 times the sum of their covalent radii plus 0.1 Å, and hollows of different stacking aren't told apart.", "search": "The learned potential PET-MAD began 18 scans and 40 guesses with the bonds half made, and refined the lowest, which it also tried at 24 other places. Another learned potential climbed from 32 copies of the lowest tops. DFT tried 2 of the lowest paths, and a lower one may exist. Moves between sites and conformers are taken to be faster than the step. One calculator jumped between all these structures, which is the likely cause of any warning on its trajectory's energy.", "known_errors": ["Against 15 barriers of small molecules on Ru, Rh, Ir and NiAl, derived from measurements (three are those of functionals that match molecular beams, one of them RPBE), the mean absolute error was 0.41 eV (46% of the mean size) in rev-vdW-DF2, 0.50 (55%) in r²SCAN+rVV10, 0.35 (39%) in optB88-vdW and 0.16 (18%) in RPBE. On average rev-vdW-DF2 put the 7 from the gas 0.56 eV (77%) too low, the 5 splittings on the surface 0.29 eV (31%) too low and the 3 recombinations 0.28 eV (22%) too high. In rev-vdW-DF2, 29 differences between them of over 0.2 eV (0.87 on average) were 58% off, and 86% had the right sign. So rev-vdW-DF2 missed our pass mark (0.2 eV and 25%, with differences under 50% off and 85% right in sign). RPBE met it. Trends between faces are barely tested. No measured case had a halogen, a precursor or a large ligand, or was on Mo or a silicide.", "In all 26 whole reactions that were checked against tabulated enthalpies (of metal halides, carbonyls and RuO₄), all four methods put the way from the gaseous precursor to the film too far uphill, by a mean 1.6 to 1.9 eV a molecule (47% to 57% of the mean size). Their spread doesn't show this error, and how it's shared among the steps is unknown.", "A random 162 steps were searched again on PET-MAD alone, about three times as hard and from another seed. In rev-vdW-DF2 its top was over 0.1 eV lower (about 14% of a typical barrier) in 24, and that much higher in 11. Only 10 of the lower ones were converged saddles that lead to the products, and those were at most 0.5 eV lower.", "As a test of the program alone, VASP made r²SCAN+rVV10 single points on the same structures for 1099 steps of smaller fragments without spin. Its barriers differed from our DFT code's by a mean 0.004 eV (0.6% of their mean size), and by at most 0.03."], "outcome": "The top is a saddle that was converged on DFT's forces, with a negative curvature along its mode. DFT relaxations from its two sides gave the structures before and after it. Those could stop at 0.05 eV/Å, so either may be a shelf and no true minimum.", "top_above_the_reactants_eV": {"rev-vdW-DF2": 1.24, "r²SCAN+rVV10": 1.27, "optB88-vdW": 1.31, "RPBE": 1.34, "range": "0.10 eV, 8% of their mean size (0.07 eV without RPBE)"}, "reaction_energy_eV": {"rev-vdW-DF2": -1.33, "r²SCAN+rVV10": -1.47, "optB88-vdW": -1.34, "RPBE": -1.56, "range": "0.23 eV, 16% of their mean size (0.14 eV without RPBE)", "signs": "agree"}, "rates": {"about": "By transition-state theory, at kT/h over the highest in free energy of the top and the two sides, with no tunnelling, diffusion or count of equivalent paths. Where two fragments meet, a constant is per site, and is to be multiplied by both coverages. The adsorbate's atoms vibrate harmonically on a rigid slab, with imaginary modes and those under 50 cm⁻¹ raised to that, which understates the entropy of what is loosely bound.", "°C": [200, 300, 400], "forward": {"rev-vdW-DF2_zero_point_change_to_the_top_eV": -0.15, "rev-vdW-DF2_prefactor_over_the_top_at_300_°C_per_s": "5.6e+12", "log10_rate_constant_per_s": {"rev-vdW-DF2": [1.2, 3.2, 4.7], "r²SCAN+rVV10": [0.8, 2.9, 4.5], "optB88-vdW": [0.3, 2.6, 4.1], "RPBE": [0.0, 2.3, 3.9], "range": [1.2, 0.9, 0.8], "range_without_RPBE": [0.9, 0.6, 0.6]}}, "backward": {"rev-vdW-DF2_zero_point_change_to_the_top_eV": -0.19, "rev-vdW-DF2_prefactor_over_the_top_at_300_°C_per_s": "3.7e+12", "log10_rate_constant_per_s": {"rev-vdW-DF2": [-12.8, -8.3, -5.2], "r²SCAN+rVV10": [-14.6, -9.9, -6.5], "optB88-vdW": [-13.7, -9.1, -5.9], "RPBE": [-16.4, -11.3, -7.7], "range": [3.6, 3.0, 2.5], "range_without_RPBE": [1.8, 1.6, 1.3]}}}, "in_rev-vdW-DF2": {"apart": {"Rh(cod)(Cp)*": "Rh to 5 Rh; C to 1 Rh (×5)", "O*": "O to 2 Rh", "Rh(cyclo[CH2CH2CHCHCH2CHCHCH])(Cp)*": "Rh to 5 Rh; C to 2 Rh; C to 1 Rh (×7)", "OH*": "O to 2 Rh"}, "along_the_path": {"before": {"eV_against_the_top_on_the_structures_mesh": -1.17, "parting_C16–H18_Å": 1.1, "forming_H18–O32_Å": 2.28, "bonded": "Rh to 5 Rh; C to 1 Rh (×5); O to 2 Rh"}, "top": {"eV_against_the_top_on_the_structures_mesh": 0.0, "parting_C16–H18_Å": 1.4, "forming_H18–O32_Å": 1.31, "bonded": "Rh to 5 Rh; C to 1 Rh (×6); H to 1 Rh; O to 2 Rh"}, "after": {"eV_against_the_top_on_the_structures_mesh": -1.56, "parting_C16–H18_Å": 3.28, "forming_H18–O32_Å": 0.98, "bonded": "Rh to 5 Rh; C to 1 Rh (×5); C to 2 Rh; O to 2 Rh"}}, "at_the_top": {"bonds_to_the_slab_Å": {"Rh1–Rh(s)": [2.67, 2.69, 2.73, 2.75, 2.81], "C14–Rh(s)": [2.1], "C16–Rh(s)": [2.42], "H18–Rh(s)": [1.78], "C22–Rh(s)": [2.22], "C24–Rh(s)": [2.04], "C26–Rh(s)": [2.24], "C30–Rh(s)": [2.14], "O32–Rh(s)": [1.9, 2.11]}, "own_bonds_Å": {"Rh1–C2": 2.22, "Rh1–C4": 2.21, "C2–C4": 1.41, "C4–C6": 1.5, "C6–C9": 1.54, "Rh1–C12": 2.2, "C9–C12": 1.55, "C12–C14": 1.48, "C14–C16": 1.48, "C16–H18": 1.4, "C2–C19": 1.52, "C16–C19": 1.53, "C22–C24": 1.48, "C24–C26": 1.47, "Rh1–C28": 2.18, "C26–C28": 1.48, "C22–C30": 1.48, "C28–C30": 1.5}, "bader_charge_e": -0.76, "bader_charges_e": {"Rh1": 0.27, "C2": -0.09, "C4": -0.07, "C6": 0.05, "C9": 0.04, "C12": -0.08, "C14": -0.07, "C16": -0.19, "C19": 0.05, "C22": -0.1, "C24": -0.1, "C26": -0.1, "C28": -0.08, "C30": -0.09, "O32": -0.86}, "work_function_eV": {"clean": 5.14, "with_it": 4.28}, "d_band_centre_of_the_bonded_atoms_when_clean_eV": -1.74, "largest_move_of_a_slab_atom_Å": 0.18, "wavenumbers_cm-1": "1423i 69 86 98 106 126 139 148 161 171 188 199 222 265 285 298 309 321 331 371 386 388 404 450 516 541 553 560 596 667 678 709 726 728 732 755 779 783 800 806 817 845 870 883 887 897 909 929 940 943 961 977 993 1014 1020 1029 1045 1095 1113 1141 1154 1188 1196 1204 1210 1213 1226 1253 1268 1278 1286 1290 1305 1315 1337 1416 1429 1441 1456 1618 2735 2828 2895 2903 2905 2931 2932 2933 2949 2954 2958 2975 3004 3012 3024 3035", "structure_Å": "Rh1 0.00 0.00 0.97; C2 1.19 -1.64 1.87; H3 1.96 -1.89 1.11; C4 1.44 -0.45 2.58; H5 2.34 0.12 2.33; C6 0.85 -0.25 3.95; H7 1.05 0.77 4.29; H8 1.39 -0.90 4.67; C9 -0.66 -0.56 3.97; H10 -1.18 0.23 4.53; H11 -0.85 -1.49 4.52; C12 -1.34 -0.67 2.58; H13 -2.21 0.00 2.55; C14 -1.80 -2.00 2.11; H15 -2.86 -2.22 2.31; C16 -0.91 -3.17 2.31; H17 -1.29 -3.76 3.17; H18 -0.94 -4.49 1.86; C19 0.59 -2.88 2.50; H20 1.16 -3.75 2.13; H21 0.78 -2.84 3.59; C22 -0.39 4.24 0.99; H23 -0.10 5.28 1.21; C24 -1.71 3.79 1.51; H25 -2.25 4.45 2.20; C26 -1.59 2.36 1.80; H27 -2.24 1.96 2.59; C28 -0.15 2.00 1.82; H29 0.22 1.73 2.82; C30 0.60 3.17 1.25; H31 1.49 3.47 1.83; O32 -0.60 -5.69 1.45; Rh(s) -0.19 1.43 -1.36; Rh(s) 0.36 -1.21 -1.41; Rh(s) 2.21 0.56 -0.67; Rh(s) -2.35 1.10 0.11; Rh(s) -1.89 -1.65 0.04; Rh(s) -1.26 -4.18 0.14; Rh(s) -0.73 4.13 -1.20; Rh(s) -3.04 3.66 -0.03; Rh(s) 1.66 3.17 -0.61; Rh(s) -0.83 -6.96 0.05"}}, "notes": ["Whatever has over nine atoms other than H is in a wider cell than the rest. Each energy is taken against its own cell's clean slab."], "doubts": ["Some of these results are doubtful; see the notes after them."], "notes_on_the_results": {"doubts": ["Rh(cod)(Cp)* has a ring that lies on the slab, and holds its Rh by only one carbon, so it's well on the way to splitting.", "Rh(cyclo[CH2CH2CHCHCH2CHCHCH])(Cp)* has a ring that lies on the slab, and holds its Rh by only one carbon, so it's well on the way to splitting."]}, "run_times": ["a search for a fragment's poses with the learned potential PET-MAD (151 atoms): 1,930 s on 16 vCPUs (Intel Xeon).", "a search for a step's saddles with the learned potential PET-MAD (152 atoms): 2,385 s on 16 vCPUs (AMD EPYC).", "rev-vdW-DF2 search for a saddle and its ends in our DFT code, with the learned potential PET-MAD choosing the steps (152 atoms): 2,462 s on 16 vCPUs (AMD EPYC).", "rev-vdW-DF2 relaxation of a slab in our DFT code (120 atoms): 124 s on 16 vCPUs (AMD EPYC).", "rev-vdW-DF2 single point on a slab in our DFT code, with a search for lower electronic states, 3 runs (120 to 152 atoms): 92 to 789 s each on 16 vCPUs (AMD EPYC).", "r²SCAN+rVV10 single point on a slab in our DFT code, with a search for lower electronic states, 2 runs (120 to 152 atoms): 231 to 340 s each on 16 vCPUs (AMD EPYC).", "optB88-vdW single point on a slab in our DFT code, with a search for lower electronic states, 2 runs (120 to 152 atoms): 116 to 150 s each on 16 vCPUs (AMD EPYC).", "RPBE single point on a slab in our DFT code, with a search for lower electronic states, 2 runs (120 to 152 atoms): 76 to 77 s each on 16 vCPUs (AMD EPYC).", "searches for saddles and their ends with a learned potential, and not DFT (152 atoms): 28 s on one shared H100.", "rev-vdW-DF2 force constants of an adsorbate by finite differences in our DFT code, 6 runs (152 atoms): 2,042 to 4,262 s each on 16 vCPUs (AMD EPYC, Intel Xeon)."]}